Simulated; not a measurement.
{"material": "AuSb₂ on 6H-SiC(0001)", "family": "contacts to silicon carbide", "design": {"semiconductor": "6H-SiC", "face": "(0001)", "contact": "AuSb2"}, "name": "AuSb₂ on 6H-SiC(0001)", "semiconductor": "6H-SiC", "semiconductor_face": "(0001)", "contact": "AuSb2", "contact_structure": "relaxed from COD 9016730", "contact_space_group": "Pa-3", "spin": "none, so any magnetic order is left out", "terminating_element": null, "segregated_element": null, "method": "Periodic cells of alternating semiconductor and contact, each with two interfaces and its own orientation of the contact, which takes the strain. The learned potential PET-MAD chose each cell's endings and arrangement. Our DFT code then relaxed all but the semiconductor's middle in r²SCAN (PAW, 480 eV). A barrier joins r²SCAN's Fermi level to the bulk's HSE06 band edges through the electrostatic potential in that middle, with spin–orbit coupling in the valence edge. It is the named face's, and the interface energy is the mean of that face's and the opposite one's. The interface energy is against the bulk semiconductor and the strained contact, whose strain energy is the learned potential's, at the chemical potentials given, which are in the middle of any range that is left free, and against the pure element for any added atoms. That with no reservoir has each cell at the potentials that favour it least, of those that the two crystals allow. A relaxation has settled once its forces are under 0.12 eV/Å and the next step promises under 0.03 eV, or once they are under 0.35 eV/Å and two steps have gained under 0.03 eV.", "check_against_measurements": {"summary": "This method failed its comparison with measurements on such contacts. Against 8 published barriers of cleanly laid or reacted contacts on bare 6H-SiC, it was 0.39 eV off (root mean square), and 0.18 eV too high on average. Seven more, on oxygen-covered 3C-SiC, were 0.71 eV too low. Over all 15, the difference between two contacts was 0.51 eV off, which is worse than the 0.41 eV of predicting none, and had the right sign in only 12 of 23 pairs that differ by 0.2 eV or more. Most compounds, and interface energies, are unchecked. The calculated gaps are 0.11 to 0.14 eV under the measured ones in Hara's thesis (Kyoto University). So these values are this method's, and aren't known to be a real contact's.", "properties": {}}, "notes": ["with one cell, the barrier is that of the arrangement found, and another search could give a different one", "on this polar face the barrier is rough, as the potential's slope in the semiconductor's middle is followed in a straight line to the face", "every interface is clean and at 0 K; the search lets the outer 3 to 4 Å of each crystal mix, which for a reactive metal can take up most or all of the contact, as that may be only 11 Å thick", "the search is short and can miss the lowest arrangement, and the barriers have no image lowering or band bending", "the k-mesh is shifted to leave out the zone's centre, so states at a band's very edge aren't sampled; a negative barrier means that the Fermi level lies in the band, and its size is rough", "VASP supplied the band edges' small steps from the k-mesh to the true extrema, and the spin–orbit shift", "the search could add or remove outer atoms, so the element that meets the contact needn't be the one that usually ends this face"], "electron_barrier_eV": 1.01, "hole_barrier_eV": 1.9, "hse06_band_gap_eV": 2.91, "interface_energy_J_per_m2": 1.76, "interface_energy_with_no_reservoir_J_per_m2": 2.07, "values_are": "means over the cells", "cells_without_a_result": 0, "barrier_standard_error_eV": 0.27, "barrier_standard_error_is": "from the 0.27 eV by which such a contact's cells usually scatter", "chemical_potentials_against_the_elements_eV": {"Si": -0.36, "C": -0.36, "Au": -0.09, "Sb": -0.04}, "cells": [{"contact_face": "(111)", "contact_strains_percent": [-3.1, -3.1], "area_angstrom2": 73.8, "formula": "C72Au16Sb25Si79", "electron_barrier_eV": 1.01, "hole_barrier_eV": 1.9, "interface_energy_J_per_m2": 1.76, "rough_electron_barrier_at_the_opposite_face_eV": 1.71, "k_mesh": [4, 4, 1], "largest_force_eV_per_angstrom": 0.075, "relaxation_settled": true, "thickest_mixed_layer_angstrom": 0.0, "contact_atoms": 41, "contact_atoms_over_3.6_angstrom_from_the_semiconductors": 24, "structure_from_the_learned_potential": {"lattice_angstrom": [[9.23, 0.0, 0.0], [-4.615, 7.993, 0.0], [-3.848, -0.319, 36.148]], "species": ["Sb", "Sb", "Sb", "Sb", "Sb", "Sb", "Au", "Au", "Au", "Au", "Sb", "Si", "Si", "Si", "Si", "Si", "Si", "Si", "C", "C", "C", "C", "C", "C", "C", "C", "C", "Si", "Si", "Si", "Si", "Si", "Si", "Si", "Si", "Si", "C", "C", "C", "C", "C", "C", "C", "C", "C", "Si", "Si", "Si", "Si", "Si", "Si", "Si", "Si", "Si", "C", "C", "C", "C", "C", "C", "C", "C", "C", "Si", "Si", "Si", "Si", "Si", "Si", "Si", "Si", "Si", "C", "C", "C", "C", "C", "C", "C", "C", "C", "Si", "Si", "Si", "Si", "Si", "Si", "Si", "Si", "Si", "C", "C", "C", "C", "C", "C", "C", "C", "C", "Si", "Si", "Si", "Si", "Si", "Si", "Si", "Si", "Si", "C", "C", "C", "C", "C", "C", "C", "C", "C", "Si", "Si", "Si", "Si", "Si", "Si", "Si", "Si", "Si", "C", "C", "C", "C", "C", "C", "C", "C", "C", "Si", "Si", "Si", "Si", "Si", "Si", "Si", "Si", "Si", "C", "C", "C", "C", "C", "C", "C", "C", "C", "Si", "Si", "Si", "Si", "Si", "Si", "Si", "Si", "Si", "Au", "Au", "Au", "Au", "Sb", "Sb", "Sb", "Sb", "Sb", "Sb", "Sb", "Sb", "Sb", "Au", "Au", "Au", "Au", "Sb", "Sb", "Sb", "Sb", "Sb", "Sb", "Sb", "Sb", "Au", "Au", "Au", "Au", "Sb"], "cartesian_positions_angstrom": [[-0.203, 3.414, -13.839], [4.072, 7.521, -13.762], [5.374, 1.6, -13.568], [5.128, 4.373, -12.918], [1.631, 6.218, -12.952], [1.999, 2.184, -12.47], [-1.554, 4.974, -12.101], [0.084, 0.492, -11.277], [5.791, 0.342, -11.184], [3.015, 4.625, -11.135], [-2.817, 6.787, -10.015], [3.029, 7.045, -9.969], [-1.539, 4.248, -9.744], [0.016, 6.699, -9.725], [6.244, 2.175, -9.695], [-0.194, 2.22, -9.679], [4.967, 4.322, -9.684], [1.102, 4.442, -9.666], [3.074, 7.098, -8.024], [-0.004, 7.078, -7.871], [-0.019, 1.808, -7.858], [6.159, 1.802, -7.854], [4.635, 4.439, -7.846], [-3.057, 7.092, -7.84], [1.508, 4.432, -7.834], [3.075, 1.777, -7.809], [-1.545, 4.444, -7.822], [0.001, 0.004, -7.325], [3.085, 0.056, -7.277], [6.151, 0.002, -7.309], [3.072, 5.323, -7.299], [1.588, 2.633, -7.251], [4.559, 2.634, -7.248], [-3.079, 5.335, -7.19], [7.683, 2.668, -7.175], [-0.006, 5.328, -7.177], [-0.006, -0.001, -5.394], [7.689, 2.666, -5.309], [6.153, 5.328, -5.318], [-1.534, 7.981, -5.346], [1.528, 2.667, -5.333], [-0.005, 5.328, -5.31], [1.544, 7.992, -5.387], [4.622, 2.669, -5.332], [3.074, 5.334, -5.382], [3.077, 7.106, -4.74], [6.144, 1.775, -4.721], [4.61, 4.436, -4.722], [-3.073, 7.114, -4.729], [0.006, 1.774, -4.723], [-1.542, 4.442, -4.698], [-0.003, 7.113, -4.723], [3.076, 1.772, -4.737], [1.54, 4.434, -4.721], [3.077, 7.105, -2.831], [6.153, 1.776, -2.831], [4.615, 4.441, -2.831], [-3.077, 7.105, -2.831], [0.0, 1.776, -2.831], [-1.538, 4.441, -2.831], [0.0, 7.105, -2.831], [3.077, 1.776, -2.831], [1.538, 4.441, -2.831], [1.538, 6.217, -2.204], [4.615, 0.888, -2.204], [3.077, 3.553, -2.204], [4.615, 6.217, -2.204], [7.692, 0.888, -2.204], [6.153, 3.553, -2.204], [-1.538, 6.217, -2.204], [1.538, 0.888, -2.204], [0.0, 3.553, -2.204], [1.538, 6.217, -0.317], [4.615, 0.888, -0.317], [3.077, 3.553, -0.317], [4.615, 6.217, -0.317], [7.692, 0.888, -0.317], [6.153, 3.553, -0.317], [-1.538, 6.217, -0.317], [1.538, 0.888, -0.317], [0.0, 3.553, -0.317], [0.0, 0.0, 0.314], [7.692, 2.664, 0.314], [6.153, 5.329, 0.314], [-1.538, 7.993, 0.314], [1.538, 2.664, 0.314], [0.0, 5.329, 0.314], [1.538, 7.993, 0.314], [4.615, 2.664, 0.314], [3.077, 5.329, 0.314], [0.0, 0.0, 2.206], [7.692, 2.664, 2.206], [6.153, 5.329, 2.206], [-1.538, 7.993, 2.206], [1.538, 2.664, 2.206], [0.0, 5.329, 2.206], [1.538, 7.993, 2.206], [4.615, 2.664, 2.206], [3.077, 5.329, 2.206], [1.538, 6.217, 2.831], [4.615, 0.888, 2.831], [3.077, 3.553, 2.831], [4.615, 6.217, 2.831], [7.692, 0.888, 2.831], [6.153, 3.553, 2.831], [-1.538, 6.217, 2.831], [1.538, 0.888, 2.831], [0.0, 3.553, 2.831], [1.538, 6.218, 4.724], [4.613, 0.89, 4.723], [3.078, 3.554, 4.724], [4.616, 6.219, 4.723], [7.692, 0.888, 4.723], [6.154, 3.554, 4.722], [-1.539, 6.217, 4.723], [1.539, 0.889, 4.724], [0.0, 3.552, 4.723], [3.076, 7.105, 5.346], [6.152, 1.778, 5.343], [4.616, 4.443, 5.345], [-3.076, 7.106, 5.346], [0.001, 1.776, 5.345], [-1.538, 4.441, 5.347], [-0.002, 7.106, 5.342], [3.076, 1.779, 5.347], [1.538, 4.44, 5.346], [4.619, 4.446, 7.239], [0.001, 1.774, 7.24], [-0.004, 7.107, 7.237], [1.538, 4.44, 7.241], [6.151, 1.78, 7.237], [3.075, 7.104, 7.242], [-1.536, 4.44, 7.244], [3.074, 1.782, 7.246], [-3.074, 7.108, 7.247], [1.533, 7.995, 7.85], [0.004, 5.332, 7.864], [7.695, 2.66, 7.861], [4.614, 2.674, 7.86], [-4.617, 7.995, 7.862], [3.08, 0.007, 7.861], [3.077, 5.324, 7.864], [-3.073, 5.328, 7.867], [1.531, 2.667, 7.873], [1.525, 7.995, 9.749], [0.006, 5.337, 9.767], [3.078, 5.317, 9.758], [7.697, 2.652, 9.759], [-4.62, 7.99, 9.771], [4.614, 2.685, 9.764], [-3.064, 5.326, 9.779], [3.081, 0.017, 9.783], [1.521, 2.665, 9.783], [3.063, 7.096, 10.356], [6.147, 1.779, 10.362], [-1.521, 4.426, 10.382], [-3.078, 7.105, 10.361], [3.078, 1.805, 10.378], [0.002, 7.11, 10.403], [1.54, 4.446, 10.437], [4.618, 4.456, 10.449], [-0.008, 1.765, 10.455], [-0.04, 7.058, 12.801], [1.542, 4.481, 12.884], [4.785, 4.617, 12.861], [-0.086, 1.622, 12.902], [2.895, 6.97, 12.95], [6.06, 1.791, 12.965], [-1.28, 4.242, 12.995], [-2.885, 7.386, 12.98], [3.033, 2.166, 13.044], [5.84, 5.586, 15.309], [8.36, 1.093, 15.61], [1.616, 4.9, 15.635], [3.68, 1.171, 16.015], [-0.783, 6.462, 16.538], [1.36, 2.384, 16.946], [3.699, 6.499, 16.819], [6.05, 2.403, 16.69], [-0.95, 3.834, 17.402], [0.271, 0.347, 18.562], [1.428, 6.701, 18.382], [4.874, 4.411, 18.271], [-1.842, 7.132, 19.194], [6.126, 1.346, 19.472], [2.564, 3.134, 19.321], [-0.806, 3.743, 20.339], [8.404, 1.063, 21.125], [6.097, 5.148, 20.662], [3.719, 1.194, 20.875], [1.468, 5.259, 20.728], [3.809, 6.338, 21.715]]}, "structure_relaxed_in_r2scan": {"lattice_angstrom": [[9.23, 0.0, 0.0], [-4.615, 7.993, 0.0], [-3.761, -0.451, 36.117]], "species": ["Sb", "Sb", "Sb", "Sb", "Sb", "Sb", "Au", "Au", "Au", "Au", "Sb", "Si", "Si", "Si", "Si", "Si", "Si", "Si", "C", "C", "C", "C", "C", "C", "C", "C", "C", "Si", "Si", "Si", "Si", "Si", "Si", "Si", "Si", "Si", "C", "C", "C", "C", "C", "C", "C", "C", "C", "Si", "Si", "Si", "Si", "Si", "Si", "Si", "Si", "Si", "C", "C", "C", "C", "C", "C", "C", "C", "C", "Si", "Si", "Si", "Si", "Si", "Si", "Si", "Si", "Si", "C", "C", "C", "C", "C", "C", "C", "C", "C", "Si", "Si", "Si", "Si", "Si", "Si", "Si", "Si", "Si", "C", "C", "C", "C", "C", "C", "C", "C", "C", "Si", "Si", "Si", "Si", "Si", "Si", "Si", "Si", "Si", "C", "C", "C", "C", "C", "C", "C", "C", "C", "Si", "Si", "Si", "Si", "Si", "Si", "Si", "Si", "Si", "C", "C", "C", "C", "C", "C", "C", "C", "C", "Si", "Si", "Si", "Si", "Si", "Si", "Si", "Si", "Si", "C", "C", "C", "C", "C", "C", "C", "C", "C", "Si", "Si", "Si", "Si", "Si", "Si", "Si", "Si", "Si", "Au", "Au", "Au", "Au", "Sb", "Sb", "Sb", "Sb", "Sb", "Sb", "Sb", "Sb", "Sb", "Au", "Au", "Au", "Au", "Sb", "Sb", "Sb", "Sb", "Sb", "Sb", "Sb", "Sb", "Au", "Au", "Au", "Au", "Sb"], "cartesian_positions_angstrom": [[-0.281, 3.524, -13.794], [3.993, 7.569, -13.769], [5.336, 1.589, -13.584], [5.152, 4.36, -12.932], [1.609, 6.229, -12.944], [1.932, 2.197, -12.49], [-1.589, 5.077, -11.99], [-0.006, 0.533, -11.275], [5.85, 0.355, -11.17], [3.025, 4.603, -11.158], [-2.92, 6.758, -10.026], [3.055, 7.021, -9.947], [-1.537, 4.158, -9.715], [0.047, 6.719, -9.737], [6.155, 2.205, -9.691], [-0.088, 2.237, -9.663], [4.911, 4.351, -9.651], [1.152, 4.46, -9.654], [3.082, 7.092, -8.015], [-0.002, 7.071, -7.883], [-0.002, 1.806, -7.851], [6.159, 1.806, -7.855], [4.627, 4.432, -7.817], [-3.051, 7.079, -7.849], [1.519, 4.431, -7.821], [3.081, 1.776, -7.825], [-1.539, 4.438, -7.821], [0.009, -0.001, -7.323], [3.089, 0.047, -7.287], [6.155, 0.001, -7.316], [3.072, 5.325, -7.278], [1.596, 2.635, -7.238], [4.562, 2.633, -7.231], [-3.075, 5.325, -7.185], [7.69, 2.665, -7.173], [-0.0, 5.325, -7.176], [-0.002, -0.003, -5.393], [7.693, 2.665, -5.309], [6.158, 5.325, -5.315], [-1.534, 7.98, -5.353], [1.534, 2.666, -5.329], [-0.005, 5.326, -5.311], [1.544, 7.991, -5.39], [4.622, 2.666, -5.326], [3.076, 5.336, -5.369], [3.079, 7.107, -4.74], [6.148, 1.773, -4.721], [4.613, 4.436, -4.719], [-3.07, 7.11, -4.73], [0.009, 1.773, -4.723], [-1.539, 4.44, -4.698], [-0.002, 7.111, -4.726], [3.078, 1.769, -4.731], [1.541, 4.435, -4.719], [3.077, 7.105, -2.831], [6.153, 1.776, -2.831], [4.615, 4.441, -2.831], [-3.077, 7.105, -2.831], [0.0, 1.776, -2.831], [-1.538, 4.441, -2.831], [0.0, 7.105, -2.831], [3.077, 1.776, -2.831], [1.538, 4.441, -2.831], [1.538, 6.217, -2.204], [4.615, 0.888, -2.204], [3.077, 3.553, -2.204], [4.615, 6.217, -2.204], [7.692, 0.888, -2.204], [6.153, 3.553, -2.204], [-1.538, 6.217, -2.204], [1.538, 0.888, -2.204], [0.0, 3.553, -2.204], [1.538, 6.217, -0.317], [4.615, 0.888, -0.317], [3.077, 3.553, -0.317], [4.615, 6.217, -0.317], [7.692, 0.888, -0.317], [6.153, 3.553, -0.317], [-1.538, 6.217, -0.317], [1.538, 0.888, -0.317], [0.0, 3.553, -0.317], [0.0, 0.0, 0.314], [7.692, 2.664, 0.314], [6.153, 5.329, 0.314], [-1.538, 7.993, 0.314], [1.538, 2.664, 0.314], [0.0, 5.329, 0.314], [1.538, 7.993, 0.314], [4.615, 2.664, 0.314], [3.077, 5.329, 0.314], [0.0, 0.0, 2.206], [7.692, 2.664, 2.206], [6.153, 5.329, 2.206], [-1.538, 7.993, 2.206], [1.538, 2.664, 2.206], [0.0, 5.329, 2.206], [1.538, 7.993, 2.206], [4.615, 2.664, 2.206], [3.077, 5.329, 2.206], [1.538, 6.217, 2.831], [4.615, 0.888, 2.831], [3.077, 3.553, 2.831], [4.615, 6.217, 2.831], [7.692, 0.888, 2.831], [6.153, 3.553, 2.831], [-1.538, 6.217, 2.831], [1.538, 0.888, 2.831], [0.0, 3.553, 2.831], [1.537, 6.22, 4.723], [4.613, 0.894, 4.723], [3.077, 3.558, 4.723], [4.615, 6.222, 4.723], [7.691, 0.892, 4.723], [6.154, 3.557, 4.722], [-1.539, 6.22, 4.723], [1.538, 0.892, 4.724], [-0.0, 3.556, 4.722], [3.076, 7.109, 5.345], [6.152, 1.782, 5.345], [4.617, 4.446, 5.346], [-3.077, 7.109, 5.348], [-0.001, 1.781, 5.346], [-1.538, 4.445, 5.347], [-0.002, 7.111, 5.344], [3.074, 1.783, 5.347], [1.538, 4.444, 5.347], [4.62, 4.45, 7.237], [-0.002, 1.782, 7.239], [-0.003, 7.115, 7.235], [1.538, 4.446, 7.238], [6.15, 1.786, 7.238], [3.075, 7.11, 7.237], [-1.536, 4.448, 7.242], [3.071, 1.788, 7.242], [-3.077, 7.113, 7.246], [1.535, 8.002, 7.857], [0.005, 5.34, 7.868], [7.692, 2.67, 7.867], [4.611, 2.678, 7.865], [-4.619, 8.002, 7.868], [3.077, 0.014, 7.865], [3.078, 5.33, 7.867], [-3.073, 5.334, 7.874], [1.528, 2.674, 7.877], [1.532, 8.005, 9.758], [0.009, 5.35, 9.765], [3.08, 5.326, 9.757], [7.69, 2.672, 9.766], [-4.622, 8.003, 9.775], [4.606, 2.686, 9.766], [-3.067, 5.337, 9.787], [3.073, 0.023, 9.778], [1.518, 2.679, 9.786], [3.067, 7.098, 10.358], [6.144, 1.792, 10.367], [-1.517, 4.448, 10.385], [-3.081, 7.118, 10.368], [3.067, 1.805, 10.379], [-0.003, 7.122, 10.39], [1.54, 4.461, 10.438], [4.616, 4.458, 10.437], [-0.014, 1.783, 10.443], [-0.059, 7.17, 12.784], [1.553, 4.506, 12.879], [4.755, 4.548, 12.852], [-0.146, 1.685, 12.884], [2.968, 6.891, 12.945], [6.043, 1.837, 12.971], [-1.242, 4.355, 12.986], [-3.003, 7.352, 12.99], [2.998, 2.081, 13.028], [5.766, 5.41, 15.391], [8.326, 1.094, 15.615], [1.625, 4.892, 15.654], [3.692, 1.099, 15.985], [-0.778, 6.446, 16.654], [1.395, 2.357, 16.928], [3.668, 6.498, 16.853], [5.998, 2.369, 16.73], [-0.932, 3.781, 17.364], [0.304, 0.342, 18.527], [1.445, 6.612, 18.434], [4.894, 4.427, 18.263], [-1.872, 7.091, 19.196], [6.102, 1.283, 19.398], [2.624, 3.075, 19.292], [-0.805, 3.672, 20.299], [8.4, 0.987, 21.048], [6.116, 5.106, 20.649], [3.767, 1.132, 20.833], [1.505, 5.145, 20.741], [3.804, 6.297, 21.722]]}}], "notes_on_the_results": {"notes": ["the search could add or remove atoms at the chemical potentials given, as if from a reservoir, and the interface energy includes what that gained; had the two crystals been their only source, with pure elements left over, the same cells would give 2.07 J/m², or less if those elements reacted in turn"]}, "run_times": ["structure search with the learned potential PET-MAD (192 atoms): 1,312 s on 16 vCPUs (AMD EPYC).", "r²SCAN relaxation in our DFT code (192 atoms): 214 s on 16 vCPUs (AMD EPYC).", "r²SCAN single point in our DFT code (192 atoms): 1,956 s on 16 vCPUs (Intel Xeon)."]}